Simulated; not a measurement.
{"formula": "BiInSe3", "space_group": "R3m", "property": "point defect", "of": {"defect": "Pb on Bi's site"}, "method": {"name": "r²SCAN+rVV10 supercell at one k-point, searched from several starting structures in PBEsol, corrected for its size, and set against HSE06's band edges", "program": "VASP 6.6.1, with our DFT code for the band edges and the permittivity, and pydefect 0.10.1 for the correction", "known_error": "Twenty-four acceptors' levels were 0.26 eV from measured ones on average, and mostly too deep; formation energies were 0.5 eV off for Schottky and Frenkel pairs, nearly all in halides, and a like calculation of neutral oxygen vacancies was 0.8 eV off."}, "notes": ["Charges from +1 to −1 were calculated, in a supercell of 50 atoms whose images lie 10.7 Å apart. There, at one mean-value k-point, away from Γ, VASP relaxed six defect structures with PBEsol, and then, with r²SCAN+rVV10, the best at each charge that the defect held. A relaxation stops, often at its first step in the second functional, once it is predicted to gain under 4 meV more in the first or 8 meV in the second, and that gain is counted. One that runs out of steps may have up to 50 meV left. The size correction (after Kumagai and Oba) uses a static permittivity of 13 to 53 by axis.", "Spin–orbit coupling is left out, and could move a level in the 6p shell of Pb by half an eV or more, though hardly one in its 6s shell.", "Only the nearest neighbours are listed, so longer bonds may be left out.", "The remaining notes are on the crystal's structure and ground state.", "The ground state's two gaps alone don't show whether spin–orbit coupling has inverted the bands.", "Without spin–orbit coupling, the gap in r²SCAN+rVV10 of a compound of Pb, Bi or Po can be far wider than the real one, as it is in PbTe and Bi₂Te₃.", "With spin–orbit coupling a gap in r²SCAN+rVV10 is usually too narrow, unless the bands are inverted, so it needn't be nearer the real one than the gap without."], "structure": {"cell": {"a": 4.046, "c": 28.743}, "sites": [["Bi", "3a", 0, 0, 0], ["In", "3a", 0, 0, 0.2021], ["Se", "3a", 0, 0, 0.3886], ["Se", "3a", 0, 0, 0.5968], ["Se", "3a", 0, 0, 0.8232]], "relaxed_in": "r²SCAN+rVV10", "starting_structure": "a calculated one from the Materials Project"}, "values": {"host_band_gap_eV": 1.22, "stable_charges": [0, -1], "transition_levels": [{"charges": "0/-1", "above_valence_band_eV": 0.01, "below_conduction_band_eV": 1.21, "kind": "shallow acceptor"}], "formation_energy_with_fermi_level_at_valence_band_top_eV": {"0": 0.68, "-1": 0.69}, "formation_energy_with_fermi_level_in_mid_gap_eV": 0.08, "growth_for_these_energies": {"favours_the_defect": "most", "chemical_potentials_from_elements_at_0_K_eV": {"Pb": -1.39, "Bi": -1.1}, "in_equilibrium_with": ["elemental Se", "solid Bi₂Se₃ from the Materials Project", "solid PbIn₂Se₄ (structure by analogy)"]}}, "ground_state": {"method": "r²SCAN+rVV10", "program": "our DFT code", "energy_above_hull_meV_per_atom": 4, "magnetic_order": "none"}, "notes_on_the_results": {"notes": ["Aligned by the mean electrostatic potential, HSE06's valence-band top lies 0.16 eV below r²SCAN+rVV10's, and its conduction-band bottom 0.03 eV above r²SCAN+rVV10's, whose gap is 1.03 eV with the supercell's settings. These values leave out spin–orbit coupling, which narrows the ground state's gap by 0.51 eV. Unless it is said below, a deep level stays put while those edges move, so its depth changes by that edge's shift.", "The level (0/−1) is shallow: no deeper state of its hole was found by a search that began in PBEsol, and a hydrogen-like model with a calculated band mass of 0.61 free-electron masses binds it by under 0.01 eV.", "At a charge of −1, it has 6 Se at 2.90 to 3.14 Å, where Bi had 6 Se at 2.82 to 3.08 Å.", "These energies put the crystal 4 meV per atom above its competing phases of other formulas, which is within the functional's error, so it is taken as level with them, which narrows the chemical potentials' range or fixes them.", "With the Fermi level less than 0.53 eV below the conduction-band bottom its energy is below zero, so it would form until it had pushed the Fermi level back."]}, "run_times": {"this_property": ["Our DFT code, r²SCAN single point, 2 runs (5 atoms): 8 s (100 k-points) and 16 s (392 k-points) on 4 vCPUs (AMD EPYC).", "Our DFT code, r²SCAN single point with band energies, 3 runs (5 atoms): from 7 s (144 k-points, bands at 4 k-points) to 13 s (100 k-points, bands at 33 k-points) on 4 vCPUs (AMD EPYC), summing to 32 s.", "Our DFT code, HSE06 single point with band energies (5 atoms, 121 k-points, bands at 7 k-points): 2.3 min on 16 vCPUs (AMD EPYC).", "Our DFT code, r²SCAN DFPT Γ-point phonons, permittivity and Born charges with their ground state (5 atoms, 200 k-points, further k-points of its own for the field's response): 36 s on 16 vCPUs (AMD EPYC).", "pydefect, finite-size charge corrections, 5 runs: 2 s each on 4 vCPUs (AMD EPYC), summing to 10 s.", "Its runs, timed or not, include those on the perfect crystal, and any on an element, but not those behind its hull of competing phases."]}}